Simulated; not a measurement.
{"formula": "RbCuUS4", "space_group": "P-1", "property": "electric field gradients and quadrupole couplings", "method": {"name": "r²SCAN", "program": "dft", "known_error": "In our tests on 74 crystals, none a known magnet or with a U, 83 quadrupole couplings lay typically 10% from the measured ones, but small ones can be far off, and in four salts with nearly degenerate d orbitals Fe's Mössbauer splittings were mostly 1.6 to 3 times too large."}, "notes": ["The gradients are for atoms at rest. Vzz is the tensor's principal value of largest size. A coupling is the size of eQVzz/h, for the isotope's tabulated quadrupole moment Q (Stone, IAEA, INDC(NDS)-0833, 2021). A site's number counts its element's sites in the structure's order.", "Spin–orbit coupling is left out, which can move the gradients at and beside U. In our tests it moved some heavy elements' by next to nothing, and Bi's in Bi₂Se₃ by over half.", "The gradients are those of the magnetic state, whose order, uneven filling of the orbitals or slight distortion can give a site a gradient or an asymmetry that the structure's symmetry forbids. Where it makes a site's atoms differ, the largest is given. An NQR line leaves out the hyperfine field of that order, which would split it.", "The remaining notes are on the crystal's structure and ground state.", "A partly filled 5f shell has several states in r²SCAN, and a calculation can end in one that is up to 0.1 eV per atom above the lowest, with another gap and another ranking of the magnetic orders. An order of the 5f electrons can distort a crystal far more here than it really does: in our tests it strained a cubic one by 3.5%.", "The ground state's moments on uranium are the spins alone, without the orbital moments that spin–orbit coupling brings. The real moments on uranium, and their order, may be quite different, or they may vanish.", "r²SCAN puts the filled 5f levels of uranium too high and the empty ones too low, so the real gap may be much wider than r²SCAN's.", "With spin–orbit coupling a gap in r²SCAN is usually too narrow, so it needn't be nearer the real one than the gap without.", "r²SCAN can choose the wrong magnetic order, or give one to a crystal that really has none."], "caution": "Some of these results are doubtful; see the notes after them.", "values": {"sites": {"Rb1": {"Vzz_1e21_V_per_m2": 3.34, "asymmetry": 0.31, "isotope": "87Rb", "quadrupole_coupling_size_MHz": 10.8, "highest_NQR_line_MHz": 5.47}, "Rb2": {"Vzz_1e21_V_per_m2": -4.39, "asymmetry": 0.8, "isotope": "87Rb", "quadrupole_coupling_size_MHz": 14.2, "highest_NQR_line_MHz": 7.8}, "Cu1": {"Vzz_1e21_V_per_m2": 5.53, "asymmetry": 0.54, "Vzz_axis": "towards a neighbouring S", "isotope": "63Cu", "quadrupole_coupling_size_MHz": 29.4, "highest_NQR_line_MHz": 15.4}, "Cu2": {"Vzz_1e21_V_per_m2": -2.94, "asymmetry": 0.82, "Vzz_axis": "towards a neighbouring S", "isotope": "63Cu", "quadrupole_coupling_size_MHz": 15.7, "highest_NQR_line_MHz": 8.67}, "U1": {"Vzz_1e21_V_per_m2": null}, "U2": {"Vzz_1e21_V_per_m2": null}, "S1": {"Vzz_1e21_V_per_m2": -2.09, "asymmetry": 0.85, "isotope": "33S", "quadrupole_coupling_size_MHz": 3.51, "highest_NQR_line_MHz": 1.95}, "S2": {"Vzz_1e21_V_per_m2": 3.87, "asymmetry": 0.46, "isotope": "33S", "quadrupole_coupling_size_MHz": 6.49, "highest_NQR_line_MHz": 3.36}, "S3": {"Vzz_1e21_V_per_m2": -2.15, "asymmetry": 0.73, "isotope": "33S", "quadrupole_coupling_size_MHz": 3.61, "highest_NQR_line_MHz": 1.96}, "S4": {"Vzz_1e21_V_per_m2": 5.45, "asymmetry": 0.19, "isotope": "33S", "quadrupole_coupling_size_MHz": 9.15, "highest_NQR_line_MHz": 4.6}, "S5": {"Vzz_1e21_V_per_m2": 3.8, "asymmetry": 0.88, "isotope": "33S", "quadrupole_coupling_size_MHz": 6.38, "highest_NQR_line_MHz": 3.58}, "S6": {"Vzz_1e21_V_per_m2": 3.86, "asymmetry": 0.59, "isotope": "33S", "quadrupole_coupling_size_MHz": 6.48, "highest_NQR_line_MHz": 3.42}, "S7": {"Vzz_1e21_V_per_m2": 22.7, "asymmetry": 0.16, "isotope": "33S", "quadrupole_coupling_size_MHz": 38.1, "highest_NQR_line_MHz": 19.1}, "S8": {"Vzz_1e21_V_per_m2": 22.1, "asymmetry": 0.14, "isotope": "33S", "quadrupole_coupling_size_MHz": 37.1, "highest_NQR_line_MHz": 18.6}}}, "structure": {"cell": {"a": 6.696, "b": 9.184, "c": 11.836, "alpha": 89.83, "beta": 83.75, "gamma": 70.53}, "sites": [["Rb", "2i", 0.2299, 0.0557, 0.1313], ["Rb", "2i", 0.2543, 0.0408, 0.612], ["Cu", "2i", 0.1977, 0.3605, 0.3702], ["Cu", "2i", 0.3044, 0.3167, 0.8846], ["U", "2i", 0.188, 0.5774, 0.125], ["U", "2i", 0.2957, 0.534, 0.6607], ["S", "2i", 0.0042, 0.4011, 0.6618], ["S", "2i", 0.0075, 0.7864, 0.6185], ["S", "2i", 0.0957, 0.5711, 0.8858], ["S", "2i", 0.1024, 0.162, 0.882], ["S", "2i", 0.4145, 0.7089, 0.2462], ["S", "2i", 0.4591, 0.3336, 0.4764], ["S", "2i", 0.4767, 0.3106, 0.2104], ["S", "2i", 0.4791, 0.6977, 0.9737]], "relaxed_in": "r²SCAN", "starting_structure": "a calculated one from the Alexandria database"}, "ground_state": {"method": "r²SCAN", "program": "dft", "energy_above_hull_meV_per_atom": 45, "magnetic_order": "ferrimagnetic", "kind_of_order_is_decided_in_this_method": false}, "notes_on_the_results": {"notes": ["In 10²¹ V/m², Vzz comes out as +14.5 (asymmetry 0.97) at U1 and −19.2 (asymmetry 0.83) at U2. That isn't given as a value, since the f shell may be partly filled, and this calculation can't be relied on for which of its orbitals are filled.", "By Löwdin's projections, Cu1's d orbitals hold 9.67 electrons, and dxy + dx²−y² − (dxz + dyz)/2 − dz² is −0.05, with z along the axis of Vzz; Cu2's d orbitals hold 9.68 electrons, and dxy + dx²−y² − (dxz + dyz)/2 − dz² is +0.01, with z along the axis of Vzz. These counts move charge from anions to cations, so they compare only between sites with like neighbours, and to about 0.03 electron. A positive imbalance makes Vzz more positive, but uneven p orbitals, which aren't counted, often outweigh it.", "Where the asymmetry is near 1, Vzz's sign and axis say little.", "The remaining notes are on the crystal's structure and ground state.", "The crystal's relaxation began in space group P2_1/m with 14 atoms in the primitive cell, and didn't keep that symmetry.", "Its opposed U moments are equal, as in an antiferromagnet, and it counts as ferrimagnetic only because no symmetry relates their sites.", "Against the structure on which the magnetic orders were first compared, the lowest one's relaxation strains the crystal by up to 6.1% and shifts atoms by up to 0.55 Å.", "Relaxed from the crystal's structure, a start with parallel spins ends as low or lower, so the magnetic order is in doubt.", "The ground state's band edges weren't searched for again with spin–orbit coupling, so its gap with that may be too wide."]}, "run_times": {"this_property": ["r²SCAN single point with electric field gradients (28 atoms, 72 k-points, spin-polarised): 3.4 min on 16 vCPUs (AMD EPYC).", "r²SCAN single point (28 atoms, 72 k-points, spin-polarised): 10 min on 16 vCPUs (Intel Xeon).", "Together these used 3.7 vCPU-hours."]}}